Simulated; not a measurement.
{"material": "amorphous Al₀.₈Ti₀.₂O₁.₆ on Si₃Ge", "family": "amorphous insulators on silicon, germanium and other cubic channels", "design": {"channel": "Si3Ge", "host": "Al", "guest": "Ti", "share": 0.2, "nitrogen": 0}, "what": "one periodic stack of amorphous Al₀.₈Ti₀.₂O₁.₆ and Si₃Ge(001), with two interfaces", "formula": "Al40Ti10Ge24O96Si64", "method": "A stack is periodic, with two abrupt interfaces on Si₃Ge(001), and has no native oxide, interlayer, hydrogen or fixed charge. The insulator has just enough extra anions to take the electrons of the faces' cut bonds. The channel is an unstrained, ordered cell of eight atoms, and not a random alloy. The insulator was melted and quenched between the faces by the learned potential PET-MAD, with every mass set to 25 u, under restraints that keep the channel whole, its back bonds free of anions, the anions apart and the film unpolarised. Then r²SCAN relaxed it for up to about eight steps at one k-point, with the channel's inner planes held, and lined up the two sides by the potentials at their atoms. The insulator's edges are medians over 6 cells of the glass alone, which PET-MAD quenched and r²SCAN relaxed. They are from PBE0 with 1/ε∞ of exact exchange, in one snapshot of PET-MAD's zero-point and 300 K vibrations. The channel's edges are HSE06's at r²SCAN's lattice, with the valence edge raised as spin–orbit coupling raises r²SCAN's. The code is our DFT code, but for the channel's lattice and spin–orbit shift and the glass's ε∞, which are VASP's.", "check_against_measurements": {"summary": "This method failed its check, against internal photoemission from one group on 12 channels and photoemission from seven groups on silicon. Between channels, a change in the insulator's conduction edge over the channel's valence edge was 0.68 eV off (root mean square), where 0.5 was allowed and predicting no change gives 0.70. A change of insulator was 0.69 eV off for electrons, against 0.64, and 0.87 for holes, against 0.92. Without silica, both were about twice as far off as predicting no change. Against internal photoemission, the conduction edges of insulators other than silica lay 0.5 eV too low on silicon, on average, and 0.5 eV too high on germanium. Barriers for holes were 0.7 eV too high on average, and Al₂O₃'s and HfO₂'s on silicon 0.9 to 2.3 eV too high. Nine of the alloy channels weren't compared, SiGe among them. The channel's gap, which the barrier for electrons subtracts, is unchecked, as are the density, the permittivity and the bonds.", "properties": {}}, "caveats": ["The potential feels no long-range field, and it sets where the ions near the interface end up, and so the interface's dipole. Melting eight pairs again in r²SCAN moved their mean barriers by up to 0.7 eV, and the standard errors leave that out.", "A stack has a gap if r²SCAN gives it over 0.3 eV at its one k-point. The others are averaged in, and the mean is unsound if they are the majority.", "By our own rule, a cell is partly crystallised if its cations' strongest Bragg peak is over half a perfect crystal's. Glassy ones have 0.15 to 0.4 of it, and some lie between.", "The hybrid's gaps of these glasses can miss those of real films by about 2 eV either way. Silica's is 9.9 eV against a measured 8.9 (Afanas'ev and Stesmans, 2000)."], "against_photoemission": "This very pair wasn't compared. In the check's Al₂O₃ on Si, the insulator's conduction edge over the channel's valence edge is 1.37 eV below the median of 4 series of measurements (whose values span 0.6 eV), and the barrier for holes is 1.87 eV above the median of 6 series of measurements (whose values span 1.0 eV). This design may miss by another amount.", "this_stack": {"electron_barrier_ev": null, "hole_barrier_ev": null, "r2scan_gap_at_one_k_point_ev": 0.59}, "mean_of_all_stacks": {"electron_barrier_ev": null, "hole_barrier_ev": null, "percent_with_a_gap": 20.0}, "partly_crystallised": false, "strongest_bragg_peak_of_the_cations": 0.241, "mean_atom_of_the_channel_faces": {"bonds_to_insulator_anions": 2.0, "bonds_to_insulator_cations": 0.0, "bonds_along_the_face": 0.0, "share_with_under_four_bonds": 0.0}, "largest_force_left_ev_angstrom": 0.129, "quench_ps": 13.8, "structure_from_learned_potential": {"lattice_angstrom": [[10.99, 0.0, 0.0], [0.0, 10.99, 0.0], [0.0, 0.0, 31.383]], "sites_fractional": [["Si", 0.973, 0.9719, 0.4368], ["Si", 0.2621, 0.2719, 0.4345], ["Si", 0.9832, 0.4807, 0.439], ["Si", 0.2924, 0.7765, 0.4477], ["Si", 0.4814, 0.9973, 0.4401], ["Si", 0.7915, 0.2672, 0.4347], ["Si", 0.4744, 0.4655, 0.4443], ["Si", 0.7625, 0.7715, 0.4486], ["Ge", 0.1224, 0.3806, 0.3925], ["Si", 0.3748, 0.1296, 0.3939], ["Ge", 0.1312, 0.8623, 0.4008], ["Si", 0.3849, 0.6266, 0.4009], ["Ge", 0.6236, 0.3679, 0.3988], ["Si", 0.8866, 0.1231, 0.3909], ["Ge", 0.6234, 0.8748, 0.4], ["Si", 0.8701, 0.6291, 0.4005], ["Si", 0.0048, 0.2513, 0.3483], ["Ge", 0.2468, 0.9988, 0.3521], ["Si", 0.9984, 0.746, 0.3534], ["Ge", 0.2552, 0.5096, 0.3518], ["Si", 0.5019, 0.2485, 0.3505], ["Ge", 0.7472, 0.9989, 0.3512], ["Si", 0.5027, 0.7491, 0.353], ["Ge", 0.7483, 0.5026, 0.3532], ["Si", 0.1236, 0.1264, 0.3064], ["Si", 0.3764, 0.3736, 0.3064], ["Si", 0.1236, 0.6264, 0.3064], ["Si", 0.3764, 0.8736, 0.3064], ["Si", 0.6236, 0.1264, 0.3064], ["Si", 0.8764, 0.3736, 0.3064], ["Si", 0.6236, 0.6264, 0.3064], ["Si", 0.8764, 0.8736, 0.3064], ["Si", 0.9986, 0.0014, 0.2636], ["Si", 0.2514, 0.2486, 0.2636], ["Si", 0.9986, 0.5014, 0.2636], ["Si", 0.2514, 0.7486, 0.2636], ["Si", 0.4986, 0.0014, 0.2636], ["Si", 0.7514, 0.2486, 0.2636], ["Si", 0.4986, 0.5014, 0.2636], ["Si", 0.7514, 0.7486, 0.2636], ["Ge", 0.1236, 0.3736, 0.2198], ["Si", 0.3764, 0.1264, 0.2198], ["Ge", 0.1236, 0.8736, 0.2198], ["Si", 0.3764, 0.6264, 0.2198], ["Ge", 0.6236, 0.3736, 0.2198], ["Si", 0.8764, 0.1264, 0.2198], ["Ge", 0.6236, 0.8736, 0.2198], ["Si", 0.8764, 0.6264, 0.2198], ["Si", 0.9986, 0.2486, 0.1751], ["Ge", 0.2514, 0.0014, 0.1751], ["Si", 0.9986, 0.7486, 0.1751], ["Ge", 0.2514, 0.5014, 0.1751], ["Si", 0.4986, 0.2486, 0.1751], ["Ge", 0.7514, 0.0014, 0.1751], ["Si", 0.4986, 0.7486, 0.1751], ["Ge", 0.7514, 0.5014, 0.1751], ["Si", 0.1236, 0.1264, 0.1313], ["Si", 0.3764, 0.3736, 0.1313], ["Si", 0.1236, 0.6264, 0.1313], ["Si", 0.3764, 0.8736, 0.1313], ["Si", 0.6236, 0.1264, 0.1313], ["Si", 0.8764, 0.3736, 0.1313], ["Si", 0.6236, 0.6264, 0.1313], ["Si", 0.8764, 0.8736, 0.1313], ["Si", 0.9985, 0.0044, 0.0883], ["Si", 0.2516, 0.2477, 0.0909], ["Si", 0.9973, 0.5026, 0.0886], ["Si", 0.2488, 0.7524, 0.0867], ["Si", 0.4944, 0.0064, 0.0893], ["Si", 0.7468, 0.2541, 0.0887], ["Si", 0.4878, 0.5153, 0.0891], ["Si", 0.7524, 0.7471, 0.0895], ["Ge", 0.1235, 0.3699, 0.0491], ["Si", 0.3732, 0.1312, 0.0457], ["Ge", 0.1225, 0.8776, 0.0436], ["Si", 0.3756, 0.6435, 0.039], ["Ge", 0.613, 0.3842, 0.0503], ["Si", 0.8815, 0.14, 0.0458], ["Ge", 0.6214, 0.8774, 0.0496], ["Si", 0.8787, 0.6286, 0.0445], ["Si", 0.0286, 0.2331, 0.0017], ["Ge", 0.2397, 0.0184, 0.9985], ["Si", 0.9746, 0.7763, 0.0019], ["Ge", 0.2572, 0.4838, 0.0032], ["Si", 0.4713, 0.2842, 0.0073], ["Ge", 0.7699, 0.9875, 0.0095], ["Si", 0.5319, 0.7516, 0.9982], ["Ge", 0.7259, 0.5191, 0.0047], ["O", 0.0492, 0.4295, 0.5668], ["Al", 0.4464, 0.2878, 0.6143], ["Al", 0.3232, 0.9461, 0.6814], ["O", 0.1743, 0.0057, 0.7833], ["Al", 0.2727, 0.7452, 0.5503], ["O", 0.6093, 0.2752, 0.5385], ["O", 0.5991, 0.8283, 0.7146], ["O", 0.9635, 0.0873, 0.6708], ["O", 0.7282, 0.2731, 0.9009], ["O", 0.4061, 0.6784, 0.574], ["O", 0.6826, 0.9495, 0.7826], ["O", 0.7635, 0.5036, 0.6966], ["O", 0.783, 0.2486, 0.6955], ["Ti", 0.1525, 0.6645, 0.9251], ["Al", 0.6741, 0.7914, 0.7635], ["O", 0.9335, 0.8294, 0.6729], ["Ti", 0.1651, 0.5783, 0.7518], ["O", 0.1863, 0.2142, 0.4729], ["Al", 0.5065, 0.5752, 0.6016], ["O", 0.1161, 0.2589, 0.6252], ["O", 0.9991, 0.0385, 0.4846], ["O", 0.9249, 0.9371, 0.817], ["Al", 0.2104, 0.8643, 0.7542], ["O", 0.146, 0.9258, 0.8708], ["O", 0.7151, 0.056, 0.6266], ["O", 0.3908, 0.816, 0.6564], ["O", 0.7098, 0.0266, 0.9568], ["O", 0.9312, 0.612, 0.633], ["Al", 0.1698, 0.234, 0.8526], ["O", 0.361, 0.9187, 0.7366], ["Al", 0.6183, 0.939, 0.9182], ["O", 0.4627, 0.0419, 0.6749], ["O", 0.1373, 0.6777, 0.5652], ["O", 0.2984, 0.9848, 0.9489], ["O", 0.139, 0.1913, 0.7165], ["O", 0.0131, 0.6063, 0.7173], ["O", 0.5565, 0.9349, 0.5918], ["Al", 0.9628, 0.7592, 0.7206], ["Al", 0.23, 0.1488, 0.7601], ["Al", 0.6418, 0.2011, 0.8576], ["O", 0.9387, 0.4803, 0.8998], ["Al", 0.3969, 0.1805, 0.831], ["O", 0.3814, 0.1507, 0.7419], ["Al", 0.9225, 0.7653, 0.6176], ["O", 0.9046, 0.1565, 0.7616], ["O", 0.9859, 0.3665, 0.6945], ["Al", 0.1101, 0.1386, 0.5112], ["O", 0.8469, 0.2933, 0.6118], ["O", 0.1655, 0.8883, 0.6981], ["O", 0.6943, 0.4879, 0.8598], ["O", 0.9882, 0.3071, 0.9602], ["O", 0.868, 0.8725, 0.9902], ["Al", 0.4805, 0.2091, 0.7001], ["Al", 0.9344, 0.7805, 0.8012], ["Al", 0.5699, 0.4268, 0.5387], ["O", 0.2966, 0.1355, 0.874], ["O", 0.4801, 0.5991, 0.8948], ["O", 0.6011, 0.1295, 0.7317], ["O", 0.4065, 0.8813, 0.8761], ["O", 0.7134, 0.7345, 0.4953], ["O", 0.9171, 0.3993, 0.8244], ["Al", 0.2092, 0.2084, 0.6653], ["Al", 0.5452, 0.0673, 0.6266], ["O", 0.6386, 0.56, 0.5643], ["O", 0.04, 0.1543, 0.8408], ["O", 0.5098, 0.2936, 0.8479], ["Al", 0.426, 0.481, 0.7046], ["Al", 0.2895, 0.0407, 0.5878], ["O", 0.4207, 0.1368, 0.5948], ["O", 0.319, 0.8857, 0.5772], ["O", 0.1378, 0.3691, 0.8784], ["O", 0.7867, 0.8016, 0.5847], ["Al", 0.699, 0.3712, 0.7193], ["O", 0.5318, 0.063, 0.4827], ["O", 0.6233, 0.6402, 0.9918], ["O", 0.7662, 0.1818, 0.4783], ["O", 0.121, 0.6209, 0.8737], ["O", 0.8839, 0.373, 0.4531], ["O", 0.9138, 0.6342, 0.8243], ["O", 0.2772, 0.4849, 0.726], ["Ti", 0.7823, 0.5265, 0.8081], ["Al", 0.0731, 0.003, 0.8299], ["Al", 0.6594, 0.1732, 0.9375], ["O", 0.5289, 0.8238, 0.9505], ["Ti", 0.5181, 0.4858, 0.8566], ["O", 0.2628, 0.7356, 0.4951], ["O", 0.5573, 0.2251, 0.9723], ["Al", 0.5293, 0.9057, 0.8362], ["O", 0.2314, 0.0469, 0.6446], ["Ti", 0.0405, 0.5713, 0.538], ["O", 0.8382, 0.7854, 0.7552], ["Ti", 0.5156, 0.0067, 0.7485], ["O", 0.4846, 0.6189, 0.7293], ["O", 0.3569, 0.2804, 0.6637], ["O", 0.5167, 0.7988, 0.7946], ["O", 0.1209, 0.1269, 0.9878], ["O", 0.4647, 0.4199, 0.584], ["Al", 0.4527, 0.8145, 0.6014], ["O", 0.6897, 0.6372, 0.7857], ["O", 0.7451, 0.0401, 0.5392], ["O", 0.063, 0.7867, 0.7663], ["O", 0.9746, 0.1961, 0.5382], ["O", 0.2989, 0.7247, 0.9361], ["Al", 0.9536, 0.2109, 0.7076], ["O", 0.2748, 0.7117, 0.769], ["Al", 0.0291, 0.5077, 0.8457], ["O", 0.8905, 0.62, 0.5443], ["O", 0.0534, 0.5349, 0.4799], ["O", 0.3821, 0.8941, 0.4541], ["Al", 0.7168, 0.9462, 0.5847], ["O", 0.2642, 0.2424, 0.8057], ["Ti", 0.9969, 0.2912, 0.5888], ["O", 0.6428, 0.8609, 0.8724], ["Al", 0.7481, 0.2076, 0.643], ["O", 0.1223, 0.507, 0.7979], ["Al", 0.2784, 0.9809, 0.8932], ["O", 0.5347, 0.3631, 0.716], ["O", 0.164, 0.5061, 0.9547], ["Al", 0.8587, 0.2747, 0.7976], ["O", 0.8655, 0.8809, 0.4547], ["O", 0.5781, 0.7165, 0.6259], ["Al", 0.8147, 0.0382, 0.7912], ["Al", 0.4332, 0.749, 0.9085], ["O", 0.749, 0.3794, 0.7735], ["O", 0.3708, 0.3757, 0.9864], ["Al", 0.6345, 0.1447, 0.5115], ["O", 0.4589, 0.5494, 0.6556], ["O", 0.4841, 0.0516, 0.8135], ["Al", 0.7445, 0.6746, 0.5465], ["O", 0.03, 0.7283, 0.958], ["O", 0.4525, 0.5465, 0.8121], ["Ti", 0.0506, 0.9568, 0.6562], ["Ti", 0.5144, 0.7203, 0.6797], ["Al", 0.7887, 0.427, 0.9043], ["O", 0.3626, 0.3692, 0.4527], ["O", 0.7601, 0.1639, 0.8235], ["Al", 0.4289, 0.6739, 0.7777], ["O", 0.5803, 0.233, 0.6433], ["O", 0.0192, 0.8934, 0.6051], ["O", 0.743, 0.4559, 0.9553], ["O", 0.5875, 0.09, 0.8955], ["Ti", 0.9185, 0.508, 0.6783], ["Al", 0.0606, 0.405, 0.9249], ["O", 0.1904, 0.0926, 0.5526], ["O", 0.5305, 0.4923, 0.4903], ["Al", 0.8707, 0.1028, 0.5121]]}, "structure_after_r2scan": {"lattice_angstrom": [[10.99, 0.0, 0.0], [0.0, 10.99, 0.0], [0.0, 0.0, 31.383]], "sites_fractional": [["Si", 0.9715, 0.969, 0.433], ["Si", 0.2605, 0.2695, 0.4319], ["Si", 0.9836, 0.4772, 0.4358], ["Si", 0.2919, 0.7724, 0.4444], ["Si", 0.4801, 0.993, 0.4364], ["Si", 0.7928, 0.2624, 0.4325], ["Si", 0.4754, 0.4614, 0.4412], ["Si", 0.7621, 0.7676, 0.4446], ["Ge", 0.1223, 0.3783, 0.3902], ["Si", 0.3736, 0.1276, 0.3925], ["Ge", 0.1305, 0.8593, 0.3995], ["Si", 0.3863, 0.6242, 0.3996], ["Ge", 0.6242, 0.3628, 0.3975], ["Si", 0.8863, 0.1207, 0.3886], ["Ge", 0.6222, 0.8715, 0.3978], ["Si", 0.8706, 0.6265, 0.3991], ["Si", 0.0038, 0.2503, 0.3469], ["Ge", 0.2458, 0.9971, 0.3511], ["Si", 0.9975, 0.7447, 0.3523], ["Ge", 0.256, 0.5092, 0.3505], ["Si", 0.5004, 0.2468, 0.3494], ["Ge", 0.7462, 0.9974, 0.3498], ["Si", 0.501, 0.7473, 0.3514], ["Ge", 0.7482, 0.5004, 0.3523], ["Si", 0.1236, 0.1264, 0.3064], ["Si", 0.3764, 0.3736, 0.3064], ["Si", 0.1236, 0.6264, 0.3064], ["Si", 0.3764, 0.8736, 0.3064], ["Si", 0.6236, 0.1264, 0.3064], ["Si", 0.8764, 0.3736, 0.3064], ["Si", 0.6236, 0.6264, 0.3064], ["Si", 0.8764, 0.8736, 0.3064], ["Si", 0.9986, 0.0014, 0.2636], ["Si", 0.2514, 0.2486, 0.2636], ["Si", 0.9986, 0.5014, 0.2636], ["Si", 0.2514, 0.7486, 0.2636], ["Si", 0.4986, 0.0014, 0.2636], ["Si", 0.7514, 0.2486, 0.2636], ["Si", 0.4986, 0.5014, 0.2636], ["Si", 0.7514, 0.7486, 0.2636], ["Ge", 0.1236, 0.3736, 0.2198], ["Si", 0.3764, 0.1264, 0.2198], ["Ge", 0.1236, 0.8736, 0.2198], ["Si", 0.3764, 0.6264, 0.2198], ["Ge", 0.6236, 0.3736, 0.2198], ["Si", 0.8764, 0.1264, 0.2198], ["Ge", 0.6236, 0.8736, 0.2198], ["Si", 0.8764, 0.6264, 0.2198], ["Si", 0.9986, 0.2486, 0.1751], ["Ge", 0.2514, 0.0014, 0.1751], ["Si", 0.9986, 0.7486, 0.1751], ["Ge", 0.2514, 0.5014, 0.1751], ["Si", 0.4986, 0.2486, 0.1751], ["Ge", 0.7514, 0.0014, 0.1751], ["Si", 0.4986, 0.7486, 0.1751], ["Ge", 0.7514, 0.5014, 0.1751], ["Si", 0.1236, 0.1264, 0.1313], ["Si", 0.3764, 0.3736, 0.1313], ["Si", 0.1236, 0.6264, 0.1313], ["Si", 0.3764, 0.8736, 0.1313], ["Si", 0.6236, 0.1264, 0.1313], ["Si", 0.8764, 0.3736, 0.1313], ["Si", 0.6236, 0.6264, 0.1313], ["Si", 0.8764, 0.8736, 0.1313], ["Si", 0.9996, 0.0031, 0.088], ["Si", 0.2522, 0.2465, 0.0897], ["Si", 0.9976, 0.5016, 0.0879], ["Si", 0.2493, 0.7512, 0.0862], ["Si", 0.4958, 0.0049, 0.0885], ["Si", 0.7476, 0.2526, 0.0877], ["Si", 0.4912, 0.5105, 0.088], ["Si", 0.7534, 0.7454, 0.089], ["Ge", 0.121, 0.3669, 0.0473], ["Si", 0.3742, 0.1285, 0.0435], ["Ge", 0.1219, 0.8761, 0.0426], ["Si", 0.3747, 0.638, 0.0381], ["Ge", 0.6142, 0.3798, 0.047], ["Si", 0.8805, 0.1355, 0.0439], ["Ge", 0.6221, 0.8736, 0.0483], ["Si", 0.8782, 0.6265, 0.0425], ["Si", 0.0266, 0.2292, 0.9995], ["Ge", 0.2363, 0.0177, 0.9971], ["Si", 0.9784, 0.7722, 0.9998], ["Ge", 0.2598, 0.4753, 0.0017], ["Si", 0.4728, 0.2784, 0.0033], ["Ge", 0.7748, 0.9773, 0.0078], ["Si", 0.5304, 0.7462, 0.9978], ["Ge", 0.7236, 0.5199, 0.0019], ["O", 0.0445, 0.4175, 0.5639], ["Al", 0.4455, 0.2725, 0.61], ["Al", 0.3228, 0.9296, 0.6777], ["O", 0.171, 0.9945, 0.7785], ["Al", 0.2731, 0.7318, 0.5473], ["O", 0.6096, 0.2649, 0.5353], ["O", 0.596, 0.8133, 0.7124], ["O", 0.9632, 0.0747, 0.6665], ["O", 0.7349, 0.2618, 0.8987], ["O", 0.406, 0.6628, 0.5709], ["O", 0.679, 0.9363, 0.7785], ["O", 0.7637, 0.4877, 0.6916], ["O", 0.7809, 0.2347, 0.6923], ["Ti", 0.1618, 0.6523, 0.9236], ["Al", 0.6711, 0.7765, 0.7617], ["O", 0.9333, 0.815, 0.6691], ["Ti", 0.1643, 0.5657, 0.7485], ["O", 0.1829, 0.2164, 0.4707], ["Al", 0.5075, 0.5612, 0.599], ["O", 0.1229, 0.2373, 0.6179], ["O", 0.9988, 0.0352, 0.4805], ["O", 0.9207, 0.9275, 0.8106], ["Al", 0.2087, 0.8506, 0.7504], ["O", 0.1282, 0.9354, 0.868], ["O", 0.713, 0.0407, 0.623], ["O", 0.3903, 0.7985, 0.6534], ["O", 0.709, 0.0173, 0.9549], ["O", 0.9287, 0.5988, 0.6283], ["Al", 0.1742, 0.2256, 0.8491], ["O", 0.359, 0.9052, 0.733], ["Al", 0.6139, 0.9303, 0.9188], ["O", 0.4608, 0.0247, 0.6699], ["O", 0.1356, 0.6661, 0.5612], ["O", 0.2867, 0.9757, 0.9466], ["O", 0.1395, 0.1796, 0.7123], ["O", 0.0132, 0.592, 0.7132], ["O", 0.5564, 0.9187, 0.5872], ["Al", 0.961, 0.7443, 0.717], ["Al", 0.2319, 0.1366, 0.7558], ["Al", 0.6523, 0.1929, 0.8547], ["O", 0.9385, 0.4677, 0.895], ["Al", 0.3996, 0.1676, 0.829], ["O", 0.3809, 0.1349, 0.7362], ["Al", 0.9211, 0.7529, 0.6142], ["O", 0.9071, 0.1421, 0.7575], ["O", 0.9857, 0.3495, 0.6846], ["Al", 0.1122, 0.1303, 0.5077], ["O", 0.8409, 0.2747, 0.6074], ["O", 0.1656, 0.8723, 0.6941], ["O", 0.6961, 0.4697, 0.8568], ["O", 0.984, 0.3017, 0.9575], ["O", 0.8733, 0.8678, 0.9846], ["Al", 0.4799, 0.1935, 0.695], ["Al", 0.9317, 0.767, 0.7971], ["Al", 0.57, 0.416, 0.5356], ["O", 0.2936, 0.1262, 0.8707], ["O", 0.4904, 0.5945, 0.8889], ["O", 0.5999, 0.1115, 0.7263], ["O", 0.3796, 0.8709, 0.8709], ["O", 0.7123, 0.7296, 0.4914], ["O", 0.9223, 0.3881, 0.8181], ["Al", 0.2081, 0.193, 0.6609], ["Al", 0.5433, 0.0511, 0.6221], ["O", 0.6388, 0.549, 0.5608], ["O", 0.0371, 0.1565, 0.8301], ["O", 0.5153, 0.2764, 0.8442], ["Al", 0.4256, 0.4668, 0.7018], ["Al", 0.2882, 0.025, 0.5836], ["O", 0.4197, 0.1215, 0.5901], ["O", 0.3196, 0.8696, 0.5752], ["O", 0.1366, 0.3537, 0.8763], ["O", 0.7872, 0.7886, 0.5808], ["Al", 0.6976, 0.3581, 0.7167], ["O", 0.535, 0.0567, 0.4785], ["O", 0.6226, 0.6394, 0.9846], ["O", 0.7698, 0.176, 0.4762], ["O", 0.1213, 0.6099, 0.8721], ["O", 0.8839, 0.37, 0.4497], ["O", 0.915, 0.6219, 0.8199], ["O", 0.2748, 0.473, 0.7215], ["Ti", 0.7785, 0.5051, 0.8035], ["Al", 0.066, 0.9958, 0.8232], ["Al", 0.6621, 0.1631, 0.9351], ["O", 0.5203, 0.8256, 0.9513], ["Ti", 0.5201, 0.4757, 0.8535], ["O", 0.2657, 0.7284, 0.492], ["O", 0.5513, 0.22, 0.9655], ["Al", 0.5039, 0.8912, 0.8345], ["O", 0.23, 0.0304, 0.6405], ["Ti", 0.0388, 0.5591, 0.5344], ["O", 0.8354, 0.771, 0.7509], ["Ti", 0.5136, 0.9916, 0.7452], ["O", 0.4828, 0.6035, 0.7268], ["O", 0.3558, 0.2638, 0.6589], ["O", 0.5103, 0.7851, 0.7924], ["O", 0.121, 0.1269, 0.9833], ["O", 0.4655, 0.4066, 0.5808], ["Al", 0.4527, 0.7985, 0.5986], ["O", 0.6882, 0.6265, 0.7844], ["O", 0.7466, 0.0292, 0.5359], ["O", 0.0609, 0.7744, 0.7622], ["O", 0.9795, 0.1838, 0.5371], ["O", 0.3109, 0.7074, 0.9303], ["Al", 0.9494, 0.1986, 0.7034], ["O", 0.2734, 0.6988, 0.765], ["Al", 0.0255, 0.5038, 0.8425], ["O", 0.8875, 0.6071, 0.5373], ["O", 0.0587, 0.5255, 0.4767], ["O", 0.3782, 0.8925, 0.45], ["Al", 0.7165, 0.9327, 0.5808], ["O", 0.2673, 0.2282, 0.8018], ["Ti", 0.9942, 0.2806, 0.5872], ["O", 0.5992, 0.832, 0.8759], ["Al", 0.7449, 0.1917, 0.6401], ["O", 0.1247, 0.4958, 0.7951], ["Al", 0.2644, 0.9734, 0.8918], ["O", 0.5337, 0.3472, 0.7109], ["O", 0.1672, 0.4945, 0.9516], ["Al", 0.9082, 0.236, 0.8056], ["O", 0.8628, 0.8792, 0.4502], ["O", 0.5785, 0.7025, 0.6233], ["Al", 0.8081, 0.0275, 0.7848], ["Al", 0.4466, 0.7478, 0.9037], ["O", 0.7363, 0.3758, 0.7705], ["O", 0.3722, 0.3706, 0.9823], ["Al", 0.6369, 0.1347, 0.5084], ["O", 0.4604, 0.5357, 0.653], ["O", 0.4765, 0.0355, 0.8092], ["Al", 0.7429, 0.6637, 0.5419], ["O", 0.0427, 0.7222, 0.9572], ["O", 0.4475, 0.5277, 0.8083], ["Ti", 0.0509, 0.9434, 0.6527], ["Ti", 0.5147, 0.7043, 0.6772], ["Al", 0.7887, 0.4184, 0.9026], ["O", 0.3607, 0.3687, 0.4486], ["O", 0.7727, 0.1493, 0.8216], ["Al", 0.4263, 0.6573, 0.7755], ["O", 0.578, 0.2159, 0.6393], ["O", 0.0186, 0.8807, 0.6017], ["O", 0.7427, 0.453, 0.9526], ["O", 0.5987, 0.0755, 0.8909], ["Ti", 0.9182, 0.4952, 0.6739], ["Al", 0.0606, 0.3969, 0.9225], ["O", 0.1991, 0.0654, 0.5437], ["O", 0.532, 0.4834, 0.4875], ["Al", 0.8729, 0.0956, 0.5102]]}, "definitions": "The barrier for holes is the channel's valence edge less the insulator's, and that for electrons is the insulator's conduction edge less the channel's. By our own rule, the glass's valence edge passes over one filled level for every 20 anions, which in oxides usually puts it 0.2 to 0.7 eV under the highest, and with nitrogen can put it further. Its conduction edge passes over up to as many empty levels that are spread over fewer than ten atoms.", "notes_on_the_results": {"why_null": "Most of this design's stacks have no gap, so charge can cross their interfaces and pin the line-up. The mean barriers are left null, as are those of each stack with no gap. On silicon, melts by this potential put the conduction edges of Al₂O₃, AlN and ZrO₂ 0.9 to 1.7 eV below those from internal photoemission. Si₃Ge wasn't compared, but its faces are mostly silicon, so its barriers are left null too where the cations are mostly Al or mostly Zr."}, "run_times": ["r²SCAN and HSE06 on the channel's crystal in our DFT code (8 atoms): 120 s on 16 vCPUs (Intel Xeon).", "melt, quench and vibrations of the glass with PET-MAD, 6 runs (117 atoms): 1,139 to 1,204 s each on 4 vCPUs (Intel Xeon).", "r²SCAN relaxation of the glass in our DFT code, 6 runs (117 atoms): 172 to 680 s each on 16 vCPUs (AMD EPYC, Intel Xeon).", "levels of the glass in our DFT code, once with HSE06 and twice with dielectric-dependent PBE0, 6 runs (117 atoms): 210 to 465 s each on 16 vCPUs (AMD EPYC).", "melt and quench of the insulator on the channel with PET-MAD, 10 runs (234 atoms): 665 to 1,582 s each on 16 vCPUs (AMD EPYC, Intel Xeon).", "r²SCAN relaxation of the stack in our DFT code, 10 runs (234 atoms): 103 to 419 s each on 16 vCPUs (AMD EPYC, Intel Xeon)."]}